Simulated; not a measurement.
{"step": "CCHCHCC* → CHCHC* + C2*", "face": "Ru(10-15)", "about": "Part of a network of reactions for the thermal atomic layer deposition of Ru on itself. The slab was cut from the crystal at rev-vdW-DF2's lattice (a = 2.711, c = 4.276 Å), and is 7.2 Å thick, with its lowest 50% of atoms held. It has narrow (0001) terraces, between steps of both close-packed sorts. In rev-vdW-DF2's tests of this slab with Cl, CO and an adatom, a finer k-mesh than the energies' moved an energy of adsorption by up to 0.01 eV (0.6%), a wider cell (where the site was the same) by 0.01 eV (0.6%), and more held layers by 0.13 eV (7.0%), where the percentages are of those energies' mean size.", "method": "Plane-wave PAW DFT in our DFT code. rev-vdW-DF2 made the structures and vibrations, from starts that learned potentials proposed, and r²SCAN+rVV10, optB88-vdW and RPBE are single points on those structures. optB88-vdW is close kin to rev-vdW-DF2, so their agreement shows little, and RPBE has no dispersion, so it binds large fragments too weakly. A star marks what is adsorbed. Each fragment is alone in its cell on a clean face, where a film that grows is crowded and rough. Energies are electronic, with no zero-point energy unless they say so. The slab is Ru80, with its lowest 40 atoms held, in a cell of 1.35 nm² by 22.5 Å, with a dipole correction. Its k-mesh is 2×2 shifted for structures and 3×3 for energies, which are extrapolated from a Gaussian smearing of 0.2 eV. Each energy had a search for lower electronic states. rev-vdW-DF2's also tested for a magnet, and the other methods have spin only where it found one. Wavenumbers are with the slab held still, so by the reduced mass the stretch of a bond to one of its atoms is too low, by up to about half where that atom is much the lighter. Reactants and products are each at their lowest found, and apart, from runs that aren't among those timed here. Atoms count as bonded within 1.22 times the sum of their covalent radii plus 0.1 Å, and hollows of different stacking aren't told apart.", "search": "The learned potential PET-MAD began 18 scans and 40 guesses with the bonds half made, and refined the lowest, which it also tried at 24 other places. Another learned potential climbed from 32 copies of the lowest tops. DFT tried 3 of the lowest paths, and a lower one may exist. Moves between sites and conformers are taken to be faster than the step. One calculator jumped between all these structures, which is the likely cause of any warning on its trajectory's energy.", "known_errors": ["Against 15 barriers of small molecules on Ru, Rh, Ir and NiAl, derived from measurements (three are those of functionals that match molecular beams, one of them RPBE), the mean absolute error was 0.41 eV (46% of the mean size) in rev-vdW-DF2, 0.50 (55%) in r²SCAN+rVV10, 0.35 (39%) in optB88-vdW and 0.16 (18%) in RPBE. On average rev-vdW-DF2 put the 7 from the gas 0.56 eV (77%) too low, the 5 splittings on the surface 0.29 eV (31%) too low and the 3 recombinations 0.28 eV (22%) too high. In rev-vdW-DF2, 29 differences between them of over 0.2 eV (0.87 on average) were 58% off, and 86% had the right sign. So rev-vdW-DF2 missed our pass mark (0.2 eV and 25%, with differences under 50% off and 85% right in sign). RPBE met it. Trends between faces are barely tested. No measured case had a halogen, a precursor or a large ligand, or was on Mo or a silicide.", "A random 162 steps were searched again on PET-MAD alone, about three times as hard and from another seed. In rev-vdW-DF2 its top was over 0.1 eV lower (about 14% of a typical barrier) in 24, and that much higher in 11. Only 10 of the lower ones were converged saddles that lead to the products, and those were at most 0.5 eV lower.", "As a test of the program alone, VASP made r²SCAN+rVV10 single points on the same structures for 1099 steps of smaller fragments without spin. Its barriers differed from our DFT code's by a mean 0.004 eV (0.6% of their mean size), and by at most 0.03."], "outcome": "The top is a saddle that was converged on DFT's forces, with a negative curvature along its mode. DFT relaxations from its two sides gave the structures before and after it. Those could stop at 0.05 eV/Å, so either may be a shelf and no true minimum.", "top_above_the_reactants_eV": {"rev-vdW-DF2": 0.94, "r²SCAN+rVV10": 0.95, "optB88-vdW": 0.94, "RPBE": 0.97, "range": "0.03 eV, 3% of their mean size (0.01 eV without RPBE)"}, "reaction_energy_eV": {"rev-vdW-DF2": -0.22, "r²SCAN+rVV10": -0.36, "optB88-vdW": -0.21, "RPBE": -0.25, "range": "0.15 eV, 58% of their mean size (0.15 eV without RPBE)", "signs": "agree"}, "rates": {"about": "By transition-state theory, at kT/h over the highest in free energy of the top and the two sides, with no tunnelling, diffusion or count of equivalent paths. Where two fragments meet, a constant is per site, and is to be multiplied by both coverages. The adsorbate's atoms vibrate harmonically on a rigid slab, with imaginary modes and those under 50 cm⁻¹ raised to that, which understates the entropy of what is loosely bound.", "°C": [200, 300, 400], "forward": {"rev-vdW-DF2_zero_point_change_to_the_top_eV": -0.06, "rev-vdW-DF2_prefactor_over_the_top_at_300_°C_per_s": "1.2e+13", "log10_rate_constant_per_s": {"rev-vdW-DF2": [3.6, 5.4, 6.6], "r²SCAN+rVV10": [3.5, 5.2, 6.5], "optB88-vdW": [3.6, 5.3, 6.5], "RPBE": [3.4, 5.1, 6.4], "range": [0.2, 0.3, 0.2], "range_without_RPBE": [0.1, 0.2, 0.1]}}, "backward": {"rev-vdW-DF2_zero_point_change_to_the_top_eV": -0.01, "rev-vdW-DF2_prefactor_over_the_top_at_300_°C_per_s": "5.0e+12", "log10_rate_constant_per_s": {"rev-vdW-DF2": [0.4, 2.5, 4.1], "r²SCAN+rVV10": [-1.3, 1.1, 2.9], "optB88-vdW": [0.4, 2.6, 4.1], "RPBE": [-0.2, 2.1, 3.7], "range": [1.7, 1.5, 1.2], "range_without_RPBE": [1.7, 1.5, 1.2]}}}, "in_rev-vdW-DF2": {"apart": {"CCHCHCC*": "C to 3 Ru (×2); C to 2 Ru; C to 1 Ru (×2)", "CHCHC*": "C to 3 Ru; C to 1 Ru; C to 2 Ru", "C2*": "C to 3 Ru; C to 4 Ru"}, "along_the_path": {"before": {"eV_against_the_top_on_the_structures_mesh": -0.94, "parting_C2–C3_Å": 1.46, "bonded": "C to 3 Ru (×2); C to 2 Ru; C to 1 Ru (×2)"}, "top": {"eV_against_the_top_on_the_structures_mesh": 0.0, "parting_C2–C3_Å": 2.01, "bonded": "C to 3 Ru (×3); C to 1 Ru"}, "after": {"eV_against_the_top_on_the_structures_mesh": -0.91, "parting_C2–C3_Å": 3.01, "bonded": "C to 3 Ru (×2); C to 4 Ru; C to 2 Ru; C to 1 Ru"}}, "at_the_top": {"bonds_to_the_slab_Å": {"C1–Ru(s)": [1.99, 2.09, 2.15], "C2–Ru(s)": [2.08, 2.11, 2.52], "C3–Ru(s)": [2.02], "C7–Ru(s)": [2.01, 2.02, 2.07]}, "own_bonds_Å": {"C1–C2": 1.38, "C3–H4": 1.09, "C3–C5": 1.41, "C5–H6": 1.1, "C5–C7": 1.44}, "bader_charge_e": -1.45, "bader_charges_e": {"C1": -0.49, "C2": -0.35, "C3": -0.19, "H4": 0.07, "C5": -0.08, "H6": 0.06, "C7": -0.48}, "work_function_eV": {"clean": 4.87, "with_it": 4.68}, "d_band_centre_of_the_bonded_atoms_when_clean_eV": -1.47, "largest_move_of_a_slab_atom_Å": 0.16, "wavenumbers_cm-1": "447i 199 248 278 351 387 399 418 472 529 554 661 722 842 1009 1123 1186 1248 1311 2999 3059", "structure_Å": "C1 0.00 0.00 0.07; C2 1.26 0.30 0.55; C3 1.48 2.07 1.48; H4 1.84 1.89 2.50; C5 0.43 2.97 1.22; H6 -0.02 3.56 2.03; C7 -0.27 2.89 -0.04; Ru(s) 0.28 1.49 -1.45; Ru(s) 0.55 -1.28 -1.49; Ru(s) -1.86 -0.15 -0.63; Ru(s) 2.66 1.73 -0.12; Ru(s) 2.80 -0.96 -0.07; Ru(s) -0.03 4.22 -1.52; Ru(s) -2.18 2.60 -0.64"}}, "run_times": ["a search for a fragment's poses with the learned potential PET-MAD (87 atoms): 247 s on 16 vCPUs (AMD EPYC).", "a search for a step's saddles with the learned potential PET-MAD (87 atoms): 555 s on 16 vCPUs (AMD EPYC).", "rev-vdW-DF2 search for a saddle and its ends in our DFT code, with the learned potential PET-MAD choosing the steps, 2 runs (87 atoms): 473 to 554 s each on 16 vCPUs (AMD EPYC).", "rev-vdW-DF2 relaxation of a slab in our DFT code (80 atoms): 45 s on 16 vCPUs (AMD EPYC).", "rev-vdW-DF2 single point on a slab in our DFT code, with a search for lower electronic states, 3 runs (80 to 87 atoms): 29 to 560 s each on 16 vCPUs (AMD EPYC, Intel Xeon).", "r²SCAN+rVV10 single point on a slab in our DFT code, with a search for lower electronic states, 2 runs (80 to 87 atoms): 156 to 545 s each on 16 vCPUs (AMD EPYC, Intel Xeon).", "optB88-vdW single point on a slab in our DFT code, with a search for lower electronic states, 2 runs (80 to 87 atoms): 54 to 244 s each on 16 vCPUs (AMD EPYC, Intel Xeon).", "RPBE single point on a slab in our DFT code, with a search for lower electronic states, 2 runs (80 to 87 atoms): 37 to 213 s each on 16 vCPUs (AMD EPYC).", "searches for saddles and their ends with a learned potential, and not DFT (87 atoms): 22 s on one shared H100.", "rev-vdW-DF2 force constants of an adsorbate by finite differences in our DFT code, 2 runs (87 atoms): 438 to 1,888 s each on 16 vCPUs (AMD EPYC, Intel Xeon)."]}